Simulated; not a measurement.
{"formula": "La3FeZn", "space_group": "C2/m", "property": "Bader charges", "method": {"name": "r²SCAN, with Bader's analysis of the density", "program": "our DFT code", "known_error": "In our tests on over 100 crystals, our DFT code's and VASP's mean charges of an element differed by 0.01 e in the median, and by about 0.3 e at most, in perchlorates, where our DFT code's match a calculation with all the electrons."}, "notes": ["Sites are numbered by element in the order of the structure's list, and are given only where an element's atoms differ by 0.05 e or more.", "A Bader charge is not an oxidation state: in a salt it's usually smaller, and in an alloy it also counts how the atoms share the space.", "Our own script averages the atoms' charges, and gives any maximum of the density on a bond between two like atoms of a non-metal or metalloid to those atoms.", "Electrons between the atoms, as in an electride, count as an atom's unless the density has a maximum there.", "The remaining notes are on the crystal's structure and ground state.", "r²SCAN puts the magnetic metals Cr, Fe and Co too low in energy beside many of their compounds, so one that has been made can seem unstable, most of all where that element is among its competing phases.", "r²SCAN can give a metal moments that are too large, or that the real one lacks, and can choose the wrong order."], "caution": "The crystal's structure or ground state is in some doubt; see the notes after the results.", "structure": {"cell": {"a": 16.718, "b": 3.767, "c": 9.015, "beta": 88.45}, "sites": [["La", "4i", 0.0509, 0, 0.3038], ["La", "4i", 0.24, 0, 0.6913], ["La", "4i", 0.4018, 0, 0.0596], ["Fe", "4i", 0.219, 0, 0.0599], ["Zn", "4i", 0.4029, 0, 0.4293]], "relaxed_in": "r²SCAN", "starting_structure": "a calculated one from the Alexandria database"}, "values": {"mean_charges_e": {"La": 0.77, "Fe": -1.04, "Zn": -1.27}, "charges_of_unlike_sites_e": {"La1": 0.83, "La2": 0.94, "La3": 0.53}, "mean_basin_volumes_Å3": {"La": 29.7, "Fe": 22.5, "Zn": 30.3}}, "ground_state": {"method": "r²SCAN", "program": "our DFT code", "energy_above_hull_meV_per_atom": 126, "magnetic_order": "antiferromagnetic", "kind_of_order_is_decided_in_this_method": false}, "notes_on_the_results": {"notes": ["The remaining notes are on the crystal's structure and ground state.", "The magnetic order is undecided, since the lowest states are too close to rank with confidence.", "In its magnetic order, a distortion shifts atoms by up to 0.04 Å, which is averaged out in the structure that is given."]}, "run_times": {"this_property": ["Our DFT code, r²SCAN single point with Bader charges, with its SCF unconverged (40 atoms, 80 k-points, spin-polarised): 17 min on 16 vCPUs (Intel Xeon).", "Our DFT code, r²SCAN single point with Bader charges (40 atoms, 80 k-points, spin-polarised): 28 min on 32 vCPUs (Intel Xeon).", "Together these used 19 vCPU-hours."]}}